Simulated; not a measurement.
{"reaction": "[CoBr2]2 → 2 CoBr2", "what": "Splitting the dimer of cobalt dibromide, in the gas", "about": "Each species is calculated as one uncharged molecule in vacuum, in its lowest form found, whatever its form in a real solid, liquid or vapour. Molecules are chosen to fill series, and some have never been made.", "series": ["Splitting the dimer of MBr2, in the gas", "Splitting the dimer of CoZ2, in the gas"], "method": {"program": "The DFT code, in Gaussian basis sets, with all electrons and scalar relativity (X2C).", "structures": "Shapes, conformers and spins were searched with the learned potential OrbMol-v2. The lowest few of each spin were then relaxed in PBE0-D3(BJ), which also gave the harmonic vibrations. That used x2c-TZVPPall on C and H, and the energies' basis on other atoms.", "energies": "Single points on those structures, each with a search for lower electronic states, in x2c-TZVPPall (quadruple zeta from K on) with added diffuse functions, and with no counterpoise correction. Open shells are unrestricted, and so is a singlet where that lowers it. Each species has the spin that is lowest in ωB97M-V, which is the main method. ωB97M(2) is a double hybrid. Its second-order term can fail badly for a partly filled d shell, above all in the first row.", "thermal_terms": "An ideal gas at 1 bar, of rigid rotors with PBE0-D3(BJ)'s unscaled harmonic vibrations. The entropy of modes under about 100 cm⁻¹ is damped by Grimme's formula. Only one conformer counts, so entropies and free energies of floppy molecules are rough. All the methods share these terms, and the spin–orbit shift.", "charges_and_bond_orders": "Intrinsic charges and spin populations come from the DFT code's own form of intrinsic atomic orbitals, and bond orders are Wiberg–Mayer indices in similar orbitals.", "spin_orbit_coupling": "Only degenerate radicals' first-order lowering is counted, from their PBE0 orbitals, or for a free atom from the DFT code's built-in PBE atom."}, "check_against_measurements": "This reaction counts as unchecked, as the check had too few cases like it. On 20 measured enthalpies of splitting dimers (halides of Li, Na, K, Al, Ga, In, Sn and Fe, and Al2Me6), ωB97M-V is off by a mean of 5 kJ/mol (3.1%), and passes the marks that were set beforehand.", "check_of_the_search": "Of 139 random reactions that were searched again, with 2.5 times the effort and other random starts, 0 of 263 species and 2 of 32 saddles came out over 4 kJ/mol lower. The largest fall in a barrier was 41 kJ/mol (13%). The reaction enthalpies moved by a mean of 0.1 kJ/mol (0.04%). That leaves out 1 whose repeat hadn't ended.", "doubts": ["Some of these results are doubtful; see the notes after them."], "products_less_reactants": {"enthalpy_at_298_K_kJ_per_mol": {"ωB97M-V": 120.4, "PBE0-D3(BJ)": 125.9, "r²SCAN-D4": 124.7, "ωB97M(2)": 123.9}, "agreement": "The 4 values agree on its sign. They span 6 kJ/mol, or 5% of ωB97M-V's.", "no_value": {"CCSD(T)": "A species has opposed spins, which this run wasn't set up to hold."}, "its_parts_kJ_per_mol": {"ωB97M-V electronic energy": 133.1, "spin–orbit shift": -12.3, "PBE0-D3(BJ) zero-point energy": -1.2, "heating to 298 K": 0.8}, "PBE0-D3(BJ)_entropy_at_298_K_J_per_mol_K": 149, "ωB97M-V_Gibbs_energy_at_1_bar_kJ_per_mol": {"298 K": 76, "500 K": 43, "700 K": 9}, "D3(BJ)_dispersion's_part_of_PBE0's_value_kJ_per_mol": 13.4}, "ceilings_on_the_rate": {"method": "A rough ceiling, as no path was searched: the equilibrium constant, times the rate at which the two products would rejoin if every collision of hard spheres 5 Å across did so, and at most kT/h. A barrier to rejoining, a change of spin or the need to line up makes the real rate lower, perhaps by powers of ten. It's the forward rate alone, in the high-pressure limit, so a small molecule at a reactor's pressure can be far slower, and a surface far faster. The rates aren't checked against measurements, and an error of 10 kJ/mol changes one 8-fold at 300 °C. The methods share their entropies, whose error can be tenfold too, and isn't in the spread.", "200 °C": {"log10_of_the_rate_per_s": {"ωB97M-V": 4.0, "PBE0-D3(BJ)": 3.4, "r²SCAN-D4": 3.6, "ωB97M(2)": 3.6}, "spread_across_methods_in_powers_of_ten": 0.6, "in_ωB97M-V": {"set_by": "the products' parting", "ΔH_kJ_per_mol": 121, "log10_of_the_prefactor_of_exp(−ΔH/RT)_per_s": 17.4}}, "300 °C": {"log10_of_the_rate_per_s": {"ωB97M-V": 6.4, "PBE0-D3(BJ)": 5.9, "r²SCAN-D4": 6.0, "ωB97M(2)": 6.1}, "spread_across_methods_in_powers_of_ten": 0.5, "in_ωB97M-V": {"set_by": "the products' parting", "ΔH_kJ_per_mol": 121, "log10_of_the_prefactor_of_exp(−ΔH/RT)_per_s": 17.5}}, "400 °C": {"log10_of_the_rate_per_s": {"ωB97M-V": 8.1, "PBE0-D3(BJ)": 7.7, "r²SCAN-D4": 7.8, "ωB97M(2)": 7.8}, "spread_across_methods_in_powers_of_ten": 0.4, "in_ωB97M-V": {"set_by": "the products' parting", "ΔH_kJ_per_mol": 121, "log10_of_the_prefactor_of_exp(−ΔH/RT)_per_s": 17.5}}}, "species": [{"species": "[CoBr2]2", "name": "cobalt dibromide dimer", "formula": "Br4Co2", "spin": "singlet", "⟨S²⟩_in_ωB97M-V": 3.007, "spins_tried": ["singlet", "triplet", "septet"], "electronic_energies_of_other_low_spins_over_this_one_kJ_per_mol": {"septet": {"ωB97M-V": 2.2, "PBE0-D3(BJ)": 3.6, "r²SCAN-D4": 5.3, "ωB97M(2)": 4.0}}, "starts_relaxed": {"by the learned potential": 62, "by DFT, until clearly higher": 8}, "in_PBE0-D3(BJ)": {"bonds_to_the_centre": [{"ligand": "Br", "count": 2, "binds": "bridging", "distances_Å": {"Co–Br": [2.413, 2.413]}, "sum_of_those_bonds'_orders": 0.76, "ligand's_intrinsic_charge_e": -0.54}, {"ligand": "Br", "count": 2, "distances_Å": {"Co–Br": 2.239}, "bond_order": 0.73, "relaxed_force_constant_N_per_m": 196, "ligand's_intrinsic_charge_e": -0.56}], "angles_degrees": {"Br–Co–Br": [97, 131]}, "distance_between_the_centres_Å": 3.196, "bond_order_between_the_centres": 0.0, "centre's_charge_e": {"intrinsic": 1.1, "Bader": 1.05}, "centre's_intrinsic_spin_population": -2.68, "dipole_moment_D": 0.01, "highest_filled_level_eV": -8.32, "orbital_gap_eV": 4.8, "zero_point_energy_kJ_per_mol": 10.2, "entropy_at_298_K_J_per_mol_K": 464, "strongest_harmonic_infrared_bands_[cm⁻¹,km/mol]": [[171, 3], [250, 32], [337, 175]], "atoms_Å": "Co 0.000 0.000 0.000; Br -0.607 1.454 1.828; Br -1.232 -0.949 -1.612; Co 1.768 1.424 2.249; Br 2.374 -0.029 0.422; Br 3.001 2.377 3.858"}}, {"species": "CoBr2", "name": "cobalt dibromide", "formula": "Br2Co", "spin": "quartet", "⟨S²⟩_in_ωB97M-V": 3.762, "spins_tried": ["doublet", "quartet"], "starts_relaxed": {"by the learned potential": 14, "by DFT, until clearly higher": 7}, "in_PBE0-D3(BJ)": {"bonds_to_the_centre": [{"ligand": "Br", "count": 2, "distances_Å": {"Co–Br": 2.216}, "bond_order": 0.74, "relaxed_force_constant_N_per_m": 219, "ligand's_intrinsic_charge_e": -0.54}], "angles_degrees": {"Br–Co–Br": [180]}, "centre's_charge_e": {"intrinsic": 1.08, "Bader": 1.02}, "centre's_intrinsic_spin_population": 2.71, "dipole_moment_D": 0.0, "highest_filled_level_eV": -8.58, "orbital_gap_eV": 4.79, "zero_point_energy_kJ_per_mol": 4.5, "entropy_at_298_K_J_per_mol_K": 307, "strongest_harmonic_infrared_bands_[cm⁻¹,km/mol]": [[411, 101]], "atoms_Å": "Co 0.000 0.000 0.000; Br -1.099 -1.861 -0.490; Br 1.099 1.861 0.490"}}], "notes_on_the_results": {"doubts": ["In ωB97M-V, [CoBr2]2 is a mixture of spins (⟨S²⟩ is 3.01, against 0.00 for a pure singlet), and its energy isn't corrected for that.", "In ωB97M-V the septet of [CoBr2]2 is only 2 kJ/mol higher, which is too little to be sure of its spin."], "remarks": ["The dimer is bridged by 2 Br."]}, "run_times": ["search over shapes, conformers and spins, with the learned potential OrbMol-v2, 2 runs (3 to 6 atoms): 14 to 50 s each on 4 vCPUs (AMD EPYC).", "PBE0-D3(BJ) relaxations and vibrations, in the DFT code (6 atoms): 6,841 s on 16 vCPUs (AMD EPYC).", "single points in four functionals, with PBE0's charges and bond orders, in the DFT code, 2 runs (6 atoms): 955 to 1,909 s each on 8 vCPUs (AMD EPYC).", "PBE0-D3(BJ) relaxations and vibrations, in the DFT code (3 atoms): 1,824 s on 4 vCPUs (AMD EPYC).", "single points in four functionals, with PBE0's charges and bond orders, in the DFT code (3 atoms): 337 s on 4 vCPUs (AMD EPYC).", "CCSD(T) in a triple-zeta basis, and MP2 in a quadruple-zeta one, in the DFT code, 2 runs (6 atoms): 2,701 to 3,660 s each on 16 vCPUs (AMD EPYC, Intel Xeon).", "CCSD(T) in a triple-zeta basis, and MP2 in a quadruple-zeta one, in the DFT code (3 atoms): 143 s on 8 vCPUs (AMD EPYC)."]}